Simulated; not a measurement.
{"formula": "Sr3Co2O5(O2)2", "space_group": "P1", "property": "a calculation that gave no result", "of": {"calculation": "the spins' linear response", "settings": {"transition": "Néel", "functional": "r2SCAN"}}, "method": {"name": "the spins' linear response, for the crystal as relaxed in r²SCAN+U (U = 2.3 eV on Co)", "program": "dft"}, "notes": ["The remaining notes are on the crystal's structure and ground state.", "In our tests on oxides, the gap in r²SCAN with a U missed measured ones by 0.5 eV on average, and was about as often too wide as too narrow.", "r²SCAN+U can choose the wrong magnetic order, or give one to a crystal that really has none.", "With a U, an order of the d orbitals can distort a crystal far more than it really does."], "caution": "The crystal's structure or ground state is in some doubt; see the notes after the results.", "structure": {"cell": {"a": 3.727, "b": 4.094, "c": 11.491, "alpha": 91.07, "beta": 99.12, "gamma": 90.03}, "sites": [["Sr", "1a", 0, 0, 0], ["Sr", "1a", 0.1618, 0.0262, 0.3267], ["Sr", "1a", 0.3326, 0.053, 0.656], ["Co", "1a", 0.5816, 0.5181, 0.1616], ["Co", "1a", 0.7551, 0.5347, 0.493], ["O", "1a", 0.0618, 0.5126, 0.1327], ["O", "1a", 0.2629, 0.5405, 0.529], ["O", "1a", 0.4388, 0.2808, 0.8775], ["O", "1a", 0.4622, 0.5717, 0.9329], ["O", "1a", 0.5743, 0.0165, 0.1516], ["O", "1a", 0.638, 0.5262, 0.3288], ["O", "1a", 0.7582, 0.0362, 0.5064], ["O", "1a", 0.868, 0.4655, 0.7326], ["O", "1a", 0.8931, 0.7587, 0.7806]], "relaxed_in": "r²SCAN+U (U = 2.3 eV on Co)", "starting_structure": "a calculated one from the Alexandria database"}, "notes_on_the_results": {"notes": ["The calculation in r²SCAN gave no ordering temperature. The response leaves out the U with which the crystal was relaxed. The response couldn't be completed, as happens where a moment dies on the finer mesh or the state is unstable, so there are no values.", "The remaining notes are on the crystal's structure and ground state.", "The crystal's relaxation began in space group C2/m with 14 atoms in the primitive cell, and didn't keep that symmetry.", "Another structure of this formula, one from Alexandria in space group P-1, lies 10 meV per atom below the crystal."]}, "run_times": {"this_calculation": ["r²SCAN single point (28 atoms, 50 k-points, spin-polarised, light settings): 33 s on 16 vCPUs (AMD EPYC).", "r²SCAN single point with exchange couplings, stopped by an error (28 atoms, 96 k-points, spin-polarised): 11 min on 16 vCPUs (AMD EPYC).", "Together these used 3.2 vCPU-hours."], "relaxation_and_ground_state": ["The learned potential PET-OMat, first guess at the structure, which DFT may not use (14 atoms): 8 s on 4 vCPUs (Intel Xeon).", "r²SCAN+U single point, 9 runs (14 atoms): from 19 s (192 k-points, light settings) to 48 s (60 k-points, spin-polarised) on 4 vCPUs (AMD EPYC), summing to 5.5 min.", "r²SCAN+U single point, 16 runs (spin-polarised, light settings): from 15 s (14 atoms, 192 k-points) to 2.3 min (56 atoms, 50 k-points) on 16 vCPUs (AMD EPYC), summing to 12 min.", "r²SCAN+U search for the lowest filling of the orbitals, 7 runs (spin-polarised, light settings): from 75 s to 15 min (both of those: 28 atoms, 9 k-points) on 4 vCPUs (AMD EPYC), summing to 34 min.", "r²SCAN+U relaxation, 4 runs (14 atoms, spin-polarised): from 33 s (240 k-points, 2 steps) to 96 s (630 k-points, 5 steps) on 16 vCPUs (AMD EPYC), summing to 4.2 min.", "r²SCAN+U relaxation, 16 runs (spin-polarised): from 71 s (28 atoms, 60 k-points, 2 steps) to 32 min (56 atoms, 75 k-points, 27 steps) on 16 vCPUs (AMD EPYC), summing to 2.3 h.", "r²SCAN+U single point, 54 runs: from 10 s (28 atoms, 18 k-points, spin-polarised, light settings) to 9.3 min (28 atoms, 384 k-points, spin-polarised) on 16 vCPUs, summing to 66 min.", "r²SCAN+U single point, 6 runs (14 atoms, 60 k-points, spin-polarised): 23 s to 2.7 min each on 4 vCPUs (AMD EPYC), summing to 6.8 min.", "r²SCAN+U relaxation, with its SCF unconverged, 2 runs (56 atoms, 63 k-points, spin-polarised): 42 to 53 min each on 16 vCPUs.", "r²SCAN+U relaxation, out of memory (56 atoms, 63 k-points, spin-polarised): 13 s on 32 vCPUs (AMD EPYC).", "r²SCAN+U single point, with its SCF unconverged, 2 runs (56 atoms, 192 k-points, spin-polarised): 76 min to 2.8 h each on 32 vCPUs (AMD EPYC).", "r²SCAN+U single point, out of memory (56 atoms, 192 k-points, spin-polarised): 9 s on 32 vCPUs (AMD EPYC).", "r²SCAN+U single point with band energies, 2 runs (28 atoms, 294 k-points, spin-polarised): 3.7 min (bands at 24 k-points) and 4.6 min (bands at 227 k-points) on 16 vCPUs (AMD EPYC).", "Together these used 220 vCPU-hours."]}}